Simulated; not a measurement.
{"subject": "Diffusion of one Zn adatom at a B step (with a triangular microfacet) of Hf(0001)", "series": ["Adatoms at a B step (with a triangular microfacet) of Hf(0001), in which the adatom changes", "Zn adatoms at a B step (with a triangular microfacet) of metals' close-packed faces, in which the substrate's metal changes"], "substrate": "The cell has Hf₁₀₈ and one adatom, in 9.48 × 22.45 Å at 90°, and is 26.1 Å high. It was cut from the hcp crystal (a = 3.160 Å in PBEsol, and r²SCAN+rVV10's c/a of 1.577), with close-packed rows along x, and its lowest 54 atoms are held. The slab is the vicinal (1 0 -1 8) face, whose straight steps have no kinks and lie only four or five rows apart. The clean slab was relaxed in each semilocal method, also from one random shake, which found nothing lower by over 0.02 eV. No other reconstruction was tried, whatever the real face does.", "method": {"PBEsol": "Plane-wave PAW in the DFT code, with a cutoff of 420 eV (the middle of a smooth one), 4 × 2 k-points shifted off Γ, Gaussian smearing of 0.15 eV extrapolated to zero, and a dipole correction. Sites and saddles were run without spin, unless a test of each found a lower magnetic state. Each site and saddle is converged to 0.03 eV/Å on DFT's own forces, and each saddle's DFT curvature along its path is negative or nearly zero, unless a doubt says otherwise. Forces had an SCF tolerance of 1e-6 eV an atom, which is looser than the default. Each energy had the default, and the program's search for lower electronic states. In a magnetic slab that search keeps the order of the slab's moments.", "r²SCAN+rVV10": "Converged in the same way at its own lattice constant (+0.8%), with a cutoff of 450 eV. Its points began at PBEsol's, and it had no search of its own for other sites or paths.", "RPBE": "Converged in the same way at its own lattice constant (+2.3%), with a cutoff of 420 eV. Its points began at PBEsol's, and it had no search of its own for other sites or paths.", "search": "The learned potential PET-MAD-S v1.6.0, corrected to this case's 38 PBEsol points, proposed the structures. From 23 unlike places it found 7 sites and traced 7 paths between sites, and 1 exchange with one surface atom, of which DFT followed the lowest if it came within about 0.6 eV of the hops. Every energy here is DFT's, but which sites a saddle joins, and the stability of each point in other directions, rest on that corrected potential.", "left_out": "The energies have no zero-point or thermal part, and no spin–orbit coupling. The cell is neutral, and the surface has no defects but those named."}, "known_errors": ["Against 5 measured barriers along steps, r²SCAN+rVV10's median error is 35% (0.27 eV), and against 10 measured Ehrlich–Schwoebel barriers it is 0.15 eV (120% of their mean size), with 0.68 eV the worst. PBEsol's are 39% and 136%, and RPBE's 30% and 98%. Always guessing the median measured value would err by 18% and 0.05 eV (44%), so both miss our marks. It was noticed afterwards that one measured descent probably counts from a trap at the step's brink. Counted so, r²SCAN+rVV10's median error falls to 0.10 eV (85%), which still misses. Real steps have kinks, at which descent can be easier. On flat faces, mostly of metals, r²SCAN+rVV10's barriers have a median error of 26% against 87 measurements, which misses our mark of 20%.", "Against 26 measured adsorption energies of metal atoms, nearly all on metals, r²SCAN+rVV10's median error is 26% (0.53 eV; always guessing the measured median gives 15%), and it binds too strongly in 21. That misses our mark of 10%.", "A harder search from other starts, begun on another potential, was made for 7 random cases of this sort (1 slower one had not ended, and may do worse). It changed none of 27 barriers by over 0.03 eV, and 1 more had a value in only one of the searches. Rearranged structures are only met by chance, and it met one over 0.1 eV below the usual search's lowest in none of those cases.", "In 4 random cases at steps, one more layer with a finer k-mesh and more vacuum changed barriers by a mean of 0.02 eV (4% of their mean size) and at most 0.05 eV, and adsorption energies by a mean of 0.01 eV (1% or less of their mean size) and at most 0.01 eV. It changed one case's Ehrlich–Schwoebel barriers by more, from +0.09 to -0.06 eV by a hop, and from -0.07 to -0.16 by exchange. Wider terraces weren't tried. "], "meanings": "An adsorption energy is from the clean slab and the free atom, and is negative where the atom binds. The terrace's hop runs along the step, between the first and second rows behind the edge's own. A barrier for descending counts from the lowest site at the brink, or from the terrace's if the brink has none. An Ehrlich–Schwoebel barrier is the descent's saddle less that of the terrace's hop. In an exchange the adatom takes the place of an atom of the edge, and pushes it out to the step's foot. Exchange on the terrace and along the foot isn't covered, though on some (100) faces it is the terrace's easier move.", "doubts": ["Some of these results are doubtful; see the notes after them."], "energies_eV": {"barrier for hopping on the terrace": {"PBEsol": 0.202, "r²SCAN+rVV10": 0.216, "RPBE": 0.192}, "barrier for hopping along the step's foot": {"PBEsol": 0.391, "r²SCAN+rVV10": 0.524, "RPBE": 0.406}, "barrier for descending by a hop": {"PBEsol": 0.634, "r²SCAN+rVV10": 0.725, "RPBE": 0.529}, "Ehrlich–Schwoebel barrier, by a hop": {"PBEsol": 0.484, "r²SCAN+rVV10": 0.527, "RPBE": 0.379}, "barrier for descending by exchange": {"PBEsol": 0.582, "r²SCAN+rVV10": 0.664, "RPBE": 0.738}, "Ehrlich–Schwoebel barrier, by exchange": {"PBEsol": 0.432, "r²SCAN+rVV10": 0.465, "RPBE": 0.588}, "energy at the step's foot, from the terrace": {"PBEsol": -0.433, "r²SCAN+rVV10": -0.502, "RPBE": -0.303}, "adsorption energy at the step's foot": {"PBEsol": -2.249, "r²SCAN+rVV10": -2.459, "RPBE": -1.548}}, "agreement_between_methods": ["The barrier for hopping along the step's foot spans 0.133 eV among these 3 methods, or 30% of their mean size.", "The adsorption energy at the step's foot spans 0.911 eV among these 3 methods, or 44% of their mean size.", "Of descent by a hop and descent by exchange, descent by a hop is lower in RPBE, while descent by exchange is lower in PBEsol and r²SCAN+rVV10.", "They agree on the sign of each energy that more than one of them gives."], "rates_per_second": {"about": "At 25, 100, 250 and 400 °C, for crossing one copy of that saddle from the site that its barrier counts from, by transition-state theory with no tunnelling or recrossing. Every method takes PBEsol's prefactors, which treat the adatom alone, on a held slab, as a quantum harmonic oscillator. The prefactors haven't been checked against measurements, and an error of 0.1 eV in a barrier changes a rate 49-fold at 25 °C and 5.6-fold at 400 °C.", "hopping on the terrace": {"prefactor": "2.4e12, 2.4e12, 2.4e12, 2.4e12 (from vibrations of 2.4, 2.5 and 4.2 THz at the site, and 2.5 and 4.2 THz across the saddle)", "PBEsol": "9.2e8, 4.5e9, 2.7e10, 7.3e10", "r²SCAN+rVV10": "5.3e8, 2.9e9, 2.0e10, 5.7e10", "RPBE": "1.4e9, 6.1e9, 3.4e10, 8.7e10", "fastest_over_slowest": "2.5, 2.1, 1.7, 1.5"}, "hopping along the step's foot": {"prefactor": "1.9e12, 1.9e12, 1.9e12, 1.9e12 (from vibrations of 2.4, 3.3 and 4.1 THz at the site, and 3.6 and 4.8 THz across the saddle)", "PBEsol": "4.6e5, 9.9e6, 3.2e8, 2.2e9", "r²SCAN+rVV10": "2.6e3, 1.6e5, 1.7e7, 2.3e8", "RPBE": "2.6e5, 6.2e6, 2.3e8, 1.7e9", "fastest_over_slowest": "1.8e2, 63, 19, 9.9"}, "descending by a hop": {"prefactor": "3.1e12, 3.0e12, 3.0e12, 3.0e12 (from vibrations of 2.3, 2.3 and 4.3 THz at the site, and 2.2 and 3.6 THz across the saddle)", "PBEsol": "5.9e1, 8.3e3, 2.4e6, 5.4e7", "r²SCAN+rVV10": "1.7e0, 4.9e2, 3.1e5, 1.1e7", "RPBE": "3.5e3, 2.2e5, 2.4e7, 3.3e8", "fastest_over_slowest": "2.1e3, 4.4e2, 77, 29"}, "descending by exchange": {"prefactor": "2.4e12, 2.4e12, 2.4e12, 2.4e12 (assumed to be that for hopping on the terrace, so these rates may be tenfold off or more)", "PBEsol": "3.5e2, 3.3e4, 5.9e6, 1.0e8", "r²SCAN+rVV10": "1.4e1, 2.6e3, 9.5e5, 2.5e7", "RPBE": "8.0e-1, 2.6e2, 1.8e5, 7.1e6", "fastest_over_slowest": "4.3e2, 1.3e2, 32, 15"}}, "sites_and_saddles_in_PBEsol": {"terrace site": {"nearest_neighbours_A": "2 Hf at 2.76, 1 Hf at 2.78", "distance_beyond_the_edge's_row_A": -4.45, "height_over_the_edge's_row_A": 2.11, "most_displaced_atom_of_the_slab": "Hf, by 0.05 Å", "adatom's_Hirshfeld_moment_muB": 0.0, "change_in_the_work_function_eV": -0.05, "atoms_around_the_adatom_A": "Zn 0.00 0.00 0.00; Hf 1.61 -0.53 -2.19; Hf -1.61 -0.53 -2.19; Hf 0.00 2.27 -1.60; Hf -3.17 2.23 -1.55; Hf 3.17 2.23 -1.54; Hf 0.00 -3.22 -2.70"}, "saddle on the terrace": {"energy_over_the_terrace_site_eV": 0.202, "nearest_neighbours_A": "2 Hf at 2.72, 1 Hf at 3.14", "distance_beyond_the_edge's_row_A": -3.82, "height_over_the_edge's_row_A": 2.17, "most_displaced_atom_of_the_slab": "Hf, by 0.09 Å", "adatom's_Hirshfeld_moment_muB": 0.0, "change_in_the_work_function_eV": -0.06, "adatom's_rough_share_of_the_motion_along_the_path": 0.97, "atoms_around_the_adatom_A": "Zn 0.00 0.00 0.00; Hf -1.10 1.68 -1.83; Hf 0.52 -1.13 -2.42; Hf 2.06 1.60 -1.73; Hf -2.59 -1.11 -2.30; Hf 0.51 4.21 -1.25"}, "site at the brink": {"energy_over_the_terrace_site_eV": 0.053, "nearest_neighbours_A": "1 Hf at 2.76, 2 Hf at 2.77", "distance_beyond_the_edge's_row_A": -1.7, "height_over_the_edge's_row_A": 2.13, "most_displaced_atom_of_the_slab": "Hf, by 0.05 Å", "adatom's_Hirshfeld_moment_muB": 0.0, "change_in_the_work_function_eV": -0.04, "atoms_around_the_adatom_A": "Zn 0.00 0.00 0.00; Hf 0.00 2.18 -1.69; Hf -1.59 -0.44 -2.23; Hf 1.59 -0.44 -2.23; Hf -3.16 2.13 -1.66; Hf 3.17 2.13 -1.66"}, "saddle of the descent by a hop": {"energy_over_the_terrace_site_eV": 0.687, "nearest_neighbours_A": "2 Hf at 2.79", "distance_beyond_the_edge's_row_A": 1.24, "height_over_the_edge's_row_A": 1.93, "most_displaced_atom_of_the_slab": "Hf, by 0.02 Å", "adatom's_Hirshfeld_moment_muB": 0.0, "change_in_the_work_function_eV": -0.01, "adatom's_rough_share_of_the_motion_along_the_path": 0.99, "atoms_around_the_adatom_A": "Zn 0.00 0.00 0.00; Hf -1.58 -0.77 -2.17; Hf 1.58 -0.77 -2.17; Hf 0.00 -3.37 -2.66; Hf 0.00 0.61 -4.26; Hf 1.58 3.25 -3.61; Hf -1.58 3.25 -3.61"}, "saddle of the descent by exchange": {"energy_over_the_terrace_site_eV": 0.635, "nearest_neighbours_A": "1 Hf at 2.65, 2 Hf at 2.76", "distance_beyond_the_edge's_row_A": -0.88, "height_over_the_edge's_row_A": 1.23, "most_displaced_atom_of_the_slab": "Hf, by 1.39 Å, with its neighbours 1 Zn at 2.65, 2 Hf at 2.86, 1 Hf at 3.17, 1 Hf at 3.19, 1 Hf at 3.20 Å", "adatom's_Hirshfeld_moment_muB": 0.0, "change_in_the_work_function_eV": 0.03, "adatom's_rough_share_of_the_motion_along_the_path": 0.43, "atoms_around_the_adatom_A": "Zn 0.00 0.00 0.00; Hf 0.00 2.52 -0.84; Hf -1.67 -1.60 -1.50; Hf 1.67 -1.61 -1.50; Hf 2.86 1.10 -1.01; Hf -2.86 1.10 -1.01; Hf 0.00 -0.04 -3.36"}, "site at the step's foot": {"energy_over_the_terrace_site_eV": -0.433, "nearest_neighbours_A": "1 Hf at 2.70, 2 Hf at 2.87, 2 Hf at 2.97", "distance_beyond_the_edge's_row_A": 2.51, "height_over_the_edge's_row_A": -0.22, "most_displaced_atom_of_the_slab": "Hf, by 0.06 Å", "adatom's_Hirshfeld_moment_muB": 0.0, "change_in_the_work_function_eV": 0.05, "atoms_around_the_adatom_A": "Zn 0.00 0.00 0.00; Hf 0.00 -1.13 -2.45; Hf 1.57 1.56 -1.83; Hf -1.57 1.56 -1.83; Hf 1.55 -2.52 -0.30; Hf -1.55 -2.52 -0.30; Hf 3.16 -1.12 -2.42; Hf -3.16 -1.12 -2.42"}, "saddle along the step's foot": {"energy_over_the_terrace_site_eV": -0.042, "nearest_neighbours_A": "1 Hf at 2.64, 1 Hf at 2.69, 2 Hf at 2.94", "distance_beyond_the_edge's_row_A": 2.44, "height_over_the_edge's_row_A": -0.25, "most_displaced_atom_of_the_slab": "Hf, by 0.27 Å", "adatom's_Hirshfeld_moment_muB": 0.0, "change_in_the_work_function_eV": 0.04, "adatom's_rough_share_of_the_motion_along_the_path": 0.96, "atoms_around_the_adatom_A": "Zn 0.00 0.00 0.00; Hf 0.00 1.78 -1.96; Hf 0.00 -2.68 -0.19; Hf -1.56 -1.05 -2.26; Hf 1.56 -1.05 -2.26; Hf -3.14 1.58 -1.70; Hf 3.14 1.58 -1.70; Hf -3.15 -2.48 -0.24; Hf 3.15 -2.48 -0.24"}}, "clean_surface": {"work_function_eV": {"PBEsol": 4.03, "r²SCAN+rVV10": 4.02, "RPBE": 3.82}, "largest_Hirshfeld_moment_of_an_atom_muB": {"PBEsol": 0.0, "r²SCAN+rVV10": 0.84, "RPBE": 0.0}}, "free_atom": {"moment_muB": {"PBEsol": 0.0, "r²SCAN+rVV10": 0.0, "RPBE": 0.0}}, "notes_on_the_results": {"doubts": ["For the saddle of the descent by a hop, site at the step's foot and saddle along the step's foot, the program warned in RPBE that it couldn't rule out a lower magnetic state.", "The clean slab is magnetic in r²SCAN+rVV10 (up to 0.84 μB on an atom), but not in PBEsol and RPBE. That magnetism may be an error of the functional, which its values then carry."]}, "run_times": ["r²SCAN+rVV10 relaxation of a bulk metal in the DFT code (2 atoms): 16 s on 8 vCPUs (AMD EPYC).", "r²SCAN+rVV10 relaxation of a clean slab (108 atoms): 656 s on one H100.", "PBEsol relaxation of a bulk metal in the DFT code (2 atoms): 10 s on 8 vCPUs (AMD EPYC).", "PBEsol relaxation of a clean slab, 2 runs (108 atoms): 37 to 56 s each on one H100.", "search for sites and paths on the learned potential PET-MAD-S v1.6.0 (109 atoms): 413 s on 8 vCPUs (Intel Xeon).", "PBEsol single points that steer the search in the DFT code, 6 runs (109 atoms): 16 to 47 s each on one H100.", "search for sites and paths on the learned potential PET-MAD-S v1.6.0, corrected to the DFT points so far, 2 runs (109 atoms): 424 to 527 s each on 8 vCPUs (AMD EPYC, Intel Xeon).", "PBEsol points that settle a minimum, and its search for lower states, in the DFT code, 3 runs (109 atoms): 60 to 74 s each on one H100.", "PBEsol points that settle a saddle, and its search for lower states, in the DFT code, 4 runs (109 atoms): 72 to 86 s each on one H100.", "PBEsol single point of a clean slab, with the search for lower states, in the DFT code (108 atoms): 53 s on one H100.", "PBEsol states of a free atom in the DFT code (1 atoms): 11 s on 8 vCPUs (AMD EPYC).", "PBEsol single points for the adatom's vibrations in the DFT code, 6 runs (109 atoms): 41 to 53 s each on one H100.", "r²SCAN+rVV10 single point of a clean slab, with the search for lower states, in the DFT code (108 atoms): 179 s on one H100.", "r²SCAN+rVV10 states of a free atom in the DFT code (1 atoms): 23 s on 8 vCPUs (AMD EPYC).", "r²SCAN+rVV10 points that settle a minimum, and its search for lower states, in the DFT code, 3 runs (109 atoms): 206 to 235 s each on one H100.", "r²SCAN+rVV10 points that settle a saddle, and its search for lower states, in the DFT code, 4 runs (109 atoms): 222 to 390 s each on one H100.", "RPBE relaxation of a bulk metal in the DFT code (2 atoms): 22 s on 8 vCPUs (AMD EPYC).", "RPBE relaxation of a clean slab, 2 runs (108 atoms): 85 to 247 s each on one H100.", "RPBE single point of a clean slab, with the search for lower states, in the DFT code (108 atoms): 235 s on one H100.", "RPBE states of a free atom in the DFT code (1 atoms): 7 s on 8 vCPUs (AMD EPYC).", "RPBE points that settle a minimum, and its search for lower states, in the DFT code, 3 runs (109 atoms): 201 to 313 s each on one H100.", "RPBE points that settle a saddle, and its search for lower states, in the DFT code, 4 runs (109 atoms): 220 to 314 s each on one H100."]}